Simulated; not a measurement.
{"formula": "K4AgU3S8", "space_group": "R-3m", "property": "magnetic ground state among collinear orders", "method": {"name": "r²SCAN+rVV10", "program": "dft", "known_error": "On compounds of Ce, Yb and the actinides in our tests, it told rightly whether a magnet has a net moment or is an antiferromagnet in 29 of 41, and gave moments to 30 of 43 that have no magnetic order. Its competing phases and elements may have used any of our builds. Put on one zero, their energies agreed within 0.13 meV per atom in nine of ten, but about one magnetic run in fifty ended in another state."}, "notes": ["The moments are spins alone, and a site's is that within a sphere whose radius is about 0.4 of its atom's shortest bond.", "A label such as S1 counts that element's sites, in the structure's order.", "The values with spin–orbit coupling rest on a further run, with no atom moved and the spins started along c. All the others leave it out. A small change in an actinide's spin doesn't show that the coupling matters little.", "The polarisation is averaged over about 0.1 eV.", "A partly filled 5f shell has several states in r²SCAN, and a calculation can end in one that is up to 0.1 eV per atom above the lowest, with another gap and another ranking of the magnetic orders.", "The moments on uranium are the spins alone, without the orbital moment, which opposes the spin and is usually as large or larger. The real moments on uranium, and their order, may be quite different, or they may vanish.", "r²SCAN+rVV10 can give a metal moments that are too large, or that the real one lacks, and can choose the wrong order."], "caution": "Some of these results are doubtful; see the notes after them.", "structure": {"cell": {"a": 8.124, "c": 21.749}, "sites": [["K", "3a", 0, 0, 0], ["K", "9e", 0.5, 0, 0], ["Ag", "3b", 0, 0, 0.5], ["U", "9d", 0.5, 0, 0.5], ["S", "6c", 0, 0, 0.2355], ["S", "18h", 0.16, 0.84, 0.0984]], "relaxed_in": "r²SCAN+rVV10", "starting_structure": "a calculated one from the Alexandria database"}, "values": {"magnetic_order": "ferromagnetic", "kind_of_order_is_decided_in_this_method": false, "net_moment_μB_per_formula_unit": 7.0, "magnetisation_T": 0.2, "site_moments_μB": {"U": 2.15, "S1": -0.05, "S2": -0.06}, "spin_polarisation_at_fermi_level_percent": 100, "whole_band_gap_of_the_insulating_spin_eV": 2.3, "with_spin_orbit": {"sizes_of_spin_moments_μB": {"U": 2.02}, "net_spin_moment_μB_per_formula_unit": 6.65}, "without_it_on_the_same_k_points": {"sizes_of_spin_moments_μB": {"U": 2.15}, "net_spin_moment_μB_per_formula_unit": 7.0}, "list_of_orders": [{"order": "parallel spins", "energy_meV_per_magnetic_atom": 0}, {"order": "spins opposed in none of the U–U pairs at 4.06 Å, none at 7.04 Å and all at 7.62 Å", "energy_meV_per_magnetic_atom": 0.2}, {"order": "spins opposed in 1/3 of the U–U pairs at 4.06 Å, 2/3 at 7.04 Å and 5/6 at 7.62 Å", "energy_meV_per_magnetic_atom": 66}, {"order": "spins opposed in 1/3 of the U–U pairs at 4.06 Å, 2/3 at 7.04 Å and 1/3 at 7.62 Å", "energy_meV_per_magnetic_atom": 67}]}, "ground_state": {"method": "r²SCAN+rVV10", "program": "dft", "energy_above_hull_meV_per_atom": 44}, "notes_on_the_results": {"notes": ["By their coarse meshes of k-points, the list's energies can be several meV off.", "The magnetic order is undecided, since the lowest states are too close to rank with confidence. One of them has opposed spins and no net moment, and the values are for another.", "This is the lowest state found from eight collinear starts. The list's distances and energies, per U, are from rougher runs with fewer k-points, on the structure relaxed from parallel spins. With the full k-points, and relaxed only where that promised a gain, the best other state lies 0.1 meV per U higher. The list leaves out further states, from +83 up.", "It is a half-metal, with its gap in the minority spin. r²SCAN puts the filled 5f levels of uranium too high and the empty ones too low, which can close a gap, and then makes its magnetic order and spin polarisation unreliable."]}}